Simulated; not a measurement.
{"formula": "Cr2TiO5", "space_group": "C2/c", "property": "band gap and magnetic moments under pressure", "method": {"name": "r²SCAN+U (U = 1 eV on Cr and 1.4 eV on Ti), from cells of slightly less and more volume with the shape and atoms relaxed, at 0 K", "program": "dft", "known_error": "In our tests of r²SCAN on nine mostly stiff crystals without moments, the gap's dE/d ln V was on average 1.0 eV from the measured one and its dE/dP 7 meV per GPa, though a soft crystal's error per GPa can be many times that, and those tests say nothing of a magnet's slopes."}, "notes": ["The remaining notes are on the crystal's structure and ground state.", "In our tests on oxides, the gap in r²SCAN with a U missed measured ones by 0.5 eV on average, and was about as often too wide as too narrow.", "r²SCAN+U can choose the wrong magnetic order, or give one to a crystal that really has none."], "caution": "Some of these results are doubtful; see the notes after them.", "structure": {"cell": {"a": 9.789, "b": 5.028, "c": 7.135, "beta": 111.72}, "sites": [["Cr", "8f", 0.1233, 0.4933, 0.2135], ["Ti", "4a", 0, 0, 0], ["O", "4e", 0, 0.8068, 0.25], ["O", "8f", 0.0828, 0.3366, 0.4458], ["O", "8f", 0.1876, 0.1512, 0.1524]], "relaxed_in": "r²SCAN+U (U = 1 eV on Cr and 1.4 eV on Ti)", "starting_structure": "a calculated one from the Alexandria database"}, "values": {"gap_slope_with_pressure_meV_per_GPa": -3.6, "gap_slope_with_log_volume_eV": 0.73, "least_direct_gap_slope_with_log_volume_eV": 0.38, "log_moment_slope_with_log_volume": 0.23, "hydrostatic_bulk_modulus_GPa": 201}, "ground_state": {"method": "r²SCAN+U", "program": "dft", "energy_above_hull_meV_per_atom": 55, "band_gap_eV": 2.0, "magnetic_order": "antiferromagnetic"}, "notes_on_the_results": {"notes": ["With 2% less and more volume (steps of 0.02 in ln V), and the shape and atoms relaxed, in the same magnetic order, the pressure changes by +4.19 and −3.86 GPa, which is a bulk modulus of 201 GPa. Each 1% of volume changes a by 0.47%, b by 0.27% and c by 0.34%, and the angles too.", "The r²SCAN+U gap changes by −14 meV when squeezed and by +15 meV when stretched, so dE/d ln V is 0.73 eV and dE/dP is −3.6 meV per GPa.", "The least direct gap changes by −8 meV when squeezed and by +7 meV when stretched, so its dE/d ln V is 0.38 eV and its dE/dP is −1.9 meV per GPa.", "The integral of the spin density's size, which is 0.76 μB per atom, changes by −0.47% when squeezed and by +0.47% when stretched, so d ln m/d ln V is 0.23.", "A slope of under 1 eV in the volume is within the method's error, so even its sign is unsure.", "The remaining notes are on the crystal's structure and ground state.", "Another structure of this formula, one from OQMD in space group Cmcm, lies 12 meV per atom below the crystal."]}, "run_times": {"this_property": ["r²SCAN+U relaxation in a fixed cell, 7 runs (32 atoms, 120 k-points, spin-polarised): from 33 s (1 step) to 71 s (4 steps) on 16 vCPUs (AMD EPYC), summing to 6.2 min.", "r²SCAN+U single point with band energies, 3 runs (32 atoms, 120 k-points, bands at 58 k-points, spin-polarised): 43 to 88 s each on 16 vCPUs, summing to 2.9 min.", "Together these used 2.4 vCPU-hours."]}}